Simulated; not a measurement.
{"formula": "CaFe2(SeO3)4", "space_group": "P1", "property": "orbital make-up of the electronic states", "method": {"name": "r²SCAN+U (U = 2.5 eV on Fe), with Löwdin's projections of the states", "program": "our DFT code", "known_error": "In our tests on eleven compounds of Cr to Ni, VASP's U, which acts on other orbitals than our DFT code's, gave the d states 1 to 9 points more of the valence edge, in one made the lowest empty state another band's, and moved the d states' centre up by up to 0.4 eV and the anion's p down by up to 0.6 in the five where those were compared, while another choice of orbitals often changes a share by 10 to 60% of itself."}, "notes": ["Our DFT code projects the states on free atoms' orbitals, made orthogonal by Löwdin's method, and our own script averages over energy, so counts and shares are approximate.", "A shell's centre is the mean energy of the middle 80% of its filled states, over all its element's atoms, and its marks are the means around their 10% and 90% points. Its count includes its share of the bonds, so a formally empty shell has one too.", "What a shell has below the lowest energy that is counted, as in the 2s bands of N, O and F, is left out, so its count can be short.", "Energies are from the valence-band top, and states are counted down to −12 eV. A shell may have gaps between its marks, so its centre is a mean and needn't be a level. Weight in a distant band can pull a mark far out, and the centre too.", "The U lowers the filled states of the shell that it acts on and raises the empty ones, so these figures depend on its size.", "The shares of the highest filled and the lowest empty state are means over any states that are degenerate with them. Those within 0.3 eV can differ, since a flatter band nearby can outweigh that state.", "The rest of the states lies in shells that aren't named, such as most elements' outer s, or in no orbital, as between the atoms. Most metals' empty p shells aren't projected on, so their neighbours' counts and shares take in part of that weight.", "The empty d shell of Ca is projected on for the shares, and not for the counts.", "The d shell of Ca is wide enough to take in part of the neighbours' states, so its weight in the filled states can be too high.", "These states are calculated without spin–orbit coupling, which would split Se 4p.", "The remaining notes are on the crystal's structure and ground state.", "In our tests on oxides, the gap in r²SCAN with a U missed measured ones by 0.5 eV on average, and was about as often too wide as too narrow.", "r²SCAN+U can choose the wrong magnetic order, or give one to a crystal that really has none."], "values": {"filled_shells": {"Fe 3d": {"electrons_per_atom": 5.6, "centre_eV": -5.94, "lower_mark_eV": -7.3, "upper_mark_eV": -2.0}, "Se 4p": {"electrons_per_atom": 2.1, "centre_eV": -4.99, "lower_mark_eV": -6.9, "upper_mark_eV": -1.3}, "O 2p": {"electrons_per_atom": 5.0, "centre_eV": -2.96, "lower_mark_eV": -6.7, "upper_mark_eV": -0.8}}, "shares_within_0.3_eV_of_the_valence_band_top_percent": {"O 2p": 70, "Se 4p": 10, "Fe 3d": 8, "Ca 3d": 1, "the rest": 11}, "shares_within_0.3_eV_of_the_conduction_band_bottom_percent": {"Fe 3d": 89, "O 2p": 7, "Se 4p": 2, "the rest": 1}, "shares_of_the_highest_filled_state_percent": {"O 2p": 71, "Se 4p": 9, "Fe 3d": 7, "the rest": 12}, "shares_of_the_lowest_empty_state_percent": {"Fe 3d": 91, "O 2p": 6, "Se 4p": 2, "the rest": 1}}, "structure": {"cell": {"a": 5.213, "b": 6.705, "c": 7.518, "alpha": 93.88, "beta": 92.56, "gamma": 96.55}, "sites": [["Ca", "1a", -0.0124, -0.0005, 0.0009], ["Fe", "1a", 0.1003, 0.9895, 0.4758], ["Fe", "1a", 0.5905, 0.4881, 0.9711], ["Se", "1a", 0.0781, 0.4379, 0.7191], ["Se", "1a", 0.1125, 0.5389, 0.2294], ["Se", "1a", 0.5899, 0.7921, 0.6473], ["Se", "1a", 0.6021, 0.1822, 0.2952], ["O", "1a", 0.0913, 0.6977, 0.4108], ["O", "1a", 0.1013, 0.2808, 0.5359], ["O", "1a", 0.2294, 0.3231, 0.888], ["O", "1a", 0.2975, 0.0606, 0.2493], ["O", "1a", 0.4257, 0.992, 0.621], ["O", "1a", 0.4315, 0.5866, 0.1888], ["O", "1a", 0.5329, 0.7515, 0.8661], ["O", "1a", 0.6799, 0.2347, 0.0812], ["O", "1a", 0.7587, 0.3866, 0.7574], ["O", "1a", 0.7855, 0.9879, 0.3039], ["O", "1a", 0.8975, 0.9163, 0.6898], ["O", "1a", 0.9526, 0.6508, 0.0624]], "relaxed_in": "r²SCAN+U (U = 2.5 eV on Fe)", "starting_structure": "a guess, made by putting other elements into another crystal's structure, and relaxing or resizing it with learned potentials"}, "ground_state": {"method": "r²SCAN+U", "program": "our DFT code", "energy_above_hull_meV_per_atom": 4, "magnetic_order": "antiferromagnetic"}, "run_times": {"this_property": ["Our DFT code, r²SCAN+U single point with density of states, 2 runs (38 atoms, 48 k-points, 392-point k-mesh for the density of states, spin-polarised): 6.3 to 6.9 min each on 16 vCPUs (AMD EPYC).", "Of these, the runs added for the analysis of the shells (methods run: r²SCAN+U) used 1.7 vCPU-hours.", "Of these, the runs added for the analysis of the band edges (methods run: r²SCAN+U) used 1.8 vCPU-hours.", "A calculation may also rest on runs that weren't added for it."]}}